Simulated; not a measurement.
{"property": "binding energies and charge levels of a defect pair", "host": "α-quartz SiO₂", "formula": "SiO2", "space_group": "P3_221", "defect": "C on a site of Si next to C on a site of Si", "symbol": "C_Si–C_Si", "method": "The defects' values and the gaps are calculated by DFT, and not measured. The main ones are the hybrid HSE06's, with PBE0's and r²SCAN's beside them where those were obtained. The program is the DFT code, a plane-wave PAW code, at 420 eV, with one mean-value k-point in each supercell. In every functional the cell is held at r²SCAN's lattice, and the host's sites and the distances between them are r²SCAN's. At each charge r²SCAN relaxed many starts in the small cell (sites, bonds made or broken, spins and random moves), and the best of those in the main cell. HSE06 then relaxed the best few at the charges that might be stable, with further starts where a carrier might settle on one atom. PBE0, whose gap is wider, relaxed HSE06's lowest states again. Charged cells have Kumagai and Oba's correction (Phys. Rev. B 89, 195205), by our own code, with the static permittivity. Band edges are the perfect crystal's in the same functional, a hybrid's from a coarse mesh plus r²SCAN's change to a fine one, and they aren't shifted to the measured gap. As a check of the size, r²SCAN's lowest structures were relaxed again in the large cell. There is no spin–orbit coupling, dispersion term or vibrational energy. Each run's spin is collinear and fixed. Open shells with no net spin were tried only on dangling bonds in a covalent crystal, or where some moments had turned over by themselves. Holes on separate anions were mostly tried only with parallel spins, so their net spin is undecided.", "known_error": "Against 60 measured levels of pairs, most of them in Si and none a deep one in an oxide, this method's HSE06 missed by 0.09 eV on average and by at most 0.42, so close levels or spins may be in the wrong order, and 14 of the 60 came out metastable or at or beyond a band's edge. Against 18 measured binding energies HSE06 missed by 0.21 eV on average and by at most 0.74, nearly always binding too strongly. Other functionals' values weren't checked against measurements. Levels in wide-gap oxides and nitrides are probably less sure, since they move with the share of exact exchange. The large cell moved about 95% of r²SCAN's levels and bindings by 0.09 eV or less, though it tends to move a layered host's further. Searching 61 defects again, with three times the random moves, found a lower state in HSE06 for 5 of them, by 0.2 to 0.5 eV, and at 7 of 183 stable charges.", "definitions": "The two parts are nearest neighbours of their kinds of site, and an interstitial lies beside its partner or on an atom beside it. A binding energy is the separate parts' energy less the pair's, so it's positive where they attract. At a fixed charge the parts share it in the cheapest way that their counted states allow, which may leave a hole (h⁺) or an electron (e⁻) to the crystal. At a given Fermi level each has its own stable charge, and electrons come and go at that level. A neutral defect is the lowest of its neutral state and its charged ones with their carriers given to the crystal, at the band's edge or self-trapped. Each charge has the lowest sites, shape and spin that were found for it, so a level may join states on unlike sites. Levels are thermodynamic. Stable charges, structures and unlabelled values are HSE06's. A level at or just beyond an edge is of a localised state, and may lie inside the real gap, above all where HSE06's is too narrow. Another functional's values are for the same charges, from its own valence band, and may lie outside its own gap. They're left out where no such state was obtained in it, or its lowest isn't counted. A state isn't counted if a carrier has over 30% of its weight spread on the far half of the atoms, so shallow, hydrogen-like levels are missing, and such a donor or acceptor shows as charged across the gap. Nor is one in which the host breaks down at an extreme charge, by joining its anions with more holes than the parts bring or by further atoms leaving their sites, though most that have a milder charge's shape do count, as do most pairs with v_O at +2. Such states weren't searched in full. A state's energy is its cell's less the perfect cell's, with its electrons exchanged at the valence band's top and no reservoir for its atoms. Its nearest atoms are in Å from its middle. An atom's moment is the spin in its share of the cell, which can be a neighbour's dangling bond's. A small v is a vacancy.", "notes_with_values_in_HSE06_unless_they_name_another_method": ["Some of these results are doubtful; see the notes after them."], "band_gap_eV": {"HSE06": 7.78, "PBE0": 8.55, "r2SCAN": 6.6}, "binding_energies": {"at_fixed_charge": [{"reaction": "C_Si(0) + C_Si(+1) → C_Si–C_Si(+1)", "binding_eV": {"HSE06": 1.13, "PBE0": 1.13, "r2SCAN": 1.22, "r2SCAN_in_the_large_cell": 1.15}}, {"reaction": "C_Si(0) + C_Si(0) → C_Si–C_Si(0)", "binding_eV": {"HSE06": -0.57, "PBE0": -0.57, "r2SCAN": -0.53, "r2SCAN_in_the_large_cell": -0.37}}, {"reaction": "C_Si(0) + C_Si(0) + e⁻ → C_Si–C_Si(-1)", "binding_eV": {"HSE06": 1.18}}, {"reaction": "C_Si(-2) + C_Si(0) → C_Si–C_Si(-2)", "doubt": "Undecided, since in HSE06 it would move by -0.5 eV with the rearranged states that aren't counted.", "binding_eV": {"HSE06": 1.62, "PBE0": 1.62, "r2SCAN": 1.58, "r2SCAN_in_the_large_cell": 1.52}}], "by_fermi_level_in_HSE06": [{"fermi_level": "the valence band's top", "reaction": "C_Si(+1) + C_Si(+1) + e⁻ → C_Si–C_Si(+1)", "binding_eV": {"HSE06": 0.33}}, {"fermi_level": "mid-gap", "reaction": "C_Si(0) + C_Si(0) → C_Si–C_Si(0)", "binding_eV": {"HSE06": -0.57}}, {"fermi_level": "the conduction band's bottom", "reaction": "C_Si(-2) + C_Si(-2) → C_Si–C_Si(-2) + 2 e⁻", "doubt": "Undecided, since in HSE06 it would move by -0.9 eV with the rearranged states that aren't counted.", "binding_eV": {"HSE06": 1.3}}], "between_neutral_defects_in_HSE06": {"binding_eV": {"HSE06": -0.57}, "with_their_carriers_in_the_crystal": []}}, "stable_charges_in_HSE06": [1, 0, -1, -2], "charge_transition_levels": [{"transition": "(+1/0)", "above_valence_band_eV": {"HSE06": 2.5, "PBE0": 2.91, "r2SCAN": 1.81, "r2SCAN_in_the_large_cell": 1.55}, "below_conduction_band_in_HSE06_eV": 5.28}, {"transition": "(0/-1)", "above_valence_band_eV": {"HSE06": 6.03, "PBE0": 6.42, "r2SCAN": 5.05, "r2SCAN_in_the_large_cell": 5.22}, "below_conduction_band_in_HSE06_eV": 1.75}, {"transition": "(-1/-2)", "above_valence_band_eV": {"HSE06": 7.01, "PBE0": 7.41, "r2SCAN": 6.07, "r2SCAN_in_the_large_cell": 6.18}, "below_conduction_band_in_HSE06_eV": 0.77}], "parts_alone": {"C_Si": {"stable_charges_in_HSE06": [1, 0, -2], "charge_transition_levels": [{"transition": "(+1/0)", "above_valence_band_eV": {"HSE06": 0.8, "PBE0": 1.2, "r2SCAN": 0.06, "r2SCAN_in_the_large_cell": 0.04}, "below_conduction_band_in_HSE06_eV": 6.98}, {"transition": "(0/-2)", "above_valence_band_eV": {"HSE06": 7.62, "PBE0": 8.01, "r2SCAN": 6.61, "r2SCAN_in_the_large_cell": 6.65}, "below_conduction_band_in_HSE06_eV": 0.16}], "levels_of_metastable_charges_between": [{"transition": "(-1/-2)", "above_valence_band_eV": {"HSE06": 7.36, "PBE0": 7.76, "r2SCAN": 6.46, "r2SCAN_in_the_large_cell": 6.46}, "below_conduction_band_in_HSE06_eV": 0.42}]}}, "states": [{"method": "HSE06", "charge": 2, "stable_for_fermi_levels_eV": null, "net_spin_μB": 2, "structure": "One C lies 0.65 Å from a 4-fold site of Si, with 3 O at 1.27 to 1.28 Å. One C lies 0.75 Å from a 4-fold site of Si, with 3 O at 1.25 to 1.28 Å. Those two atoms are 4.01 Å apart. Its largest moments, in μB, are 0.93 on O and 0.87 on O.", "energy_eV": {"HSE06": 782.372}, "of_which_Kumagai_Oba_correction_eV": 1.172}, {"method": "HSE06", "charge": 1, "stable_for_fermi_levels_eV": [0.0, 2.5], "net_spin_μB": 1, "structure": "One C lies 0.62 Å from a 4-fold site of Si, with 3 O at 1.27 to 1.28 Å. One C lies 0.76 Å from a 4-fold site of Si, with 3 O at 1.20 to 1.33 Å. Those two atoms are 3.81 Å apart. Its largest moments, in μB, are 0.93 on O.", "energy_eV": {"HSE06": 782.258}, "of_which_Kumagai_Oba_correction_eV": 0.22, "nearest_atoms": ["C 1.23 0.28 -1.43", "C -1.23 -0.28 1.43", "O -0.23 -0.31 0.76", "O 2.12 0.35 -0.53", "O 0.54 1.33 -1.65", "O 1.01 -0.77 -2.13", "O -2.06 -1.31 1.51", "O -1.61 0.77 2.15", "O -2.67 0.60 -0.58"], "next_state_found": {"method": "HSE06", "higher_by_eV": {"HSE06": 0.11}, "net_spin_μB": 1, "structure": "One C lies 0.66 Å from a 4-fold site of Si, with 3 O at 1.27 to 1.28 Å. One C lies 0.32 Å from a 4-fold site of Si, with 4 O at 1.37 to 1.38 Å. Those two atoms are 3.95 Å apart. Its largest moments, in μB, are 0.88 on O."}}, {"method": "HSE06", "charge": 0, "stable_for_fermi_levels_eV": [2.5, 6.03], "net_spin_μB": 0, "structure": "One C lies on a 4-fold site of Si, with 4 O at 1.36 to 1.44 Å. One C lies on a 4-fold site of Si, with 4 O at 1.38 to 1.44 Å. Those two atoms are 2.66 Å apart.", "energy_eV": {"HSE06": 784.762}, "of_which_Kumagai_Oba_correction_eV": 0, "nearest_atoms": ["C 1.07 0.06 -0.78", "C -1.07 -0.06 0.78", "O 0.62 1.23 -1.32", "O 2.31 0.31 -0.24", "O -1.93 0.33 -0.22", "O -1.02 0.94 1.74", "O -1.49 -1.24 1.39", "O 1.17 -0.93 -1.77", "O 0.23 -0.42 0.27"], "next_state_found": {"method": "HSE06", "higher_by_eV": {"HSE06": 0.24}, "net_spin_μB": 0, "structure": "One C lies 0.58 Å from a 4-fold site of Si, with 3 O at 1.27 to 1.29 Å. One C lies on a 4-fold site of Si, with 4 O at 1.24 to 1.47 Å. Those two atoms are 3.63 Å apart."}}, {"method": "HSE06", "charge": -1, "stable_for_fermi_levels_eV": [6.03, 7.01], "net_spin_μB": 1, "structure": "One O lies between the sites, with 1 C at 1.35 Å, 1 Si at 1.80 Å and 3 O at 2.10 to 2.33 Å. One C lies 0.51 Å from a 4-fold site of Si, with 4 O at 1.35 to 1.43 Å. One C lies between the sites, with 3 O at 1.33 to 1.37 Å. A 4-fold site of Si is empty, 2.86 Å from the O, 3.55 Å from the C and 1.00 Å from the C. A 2-fold site of O is empty, 1.35 Å from the O, 2.05 Å from the C and 2.60 Å from the C. The two empty sites are 1.61 Å apart. Its largest moments, in μB, are 0.66 on C and 0.10 on O.", "energy_eV": {"HSE06": 790.794}, "of_which_Kumagai_Oba_correction_eV": 0.469, "nearest_atoms": ["O 1.52 -0.10 -0.08", "C 1.68 0.25 -1.38", "C -2.12 0.23 1.00", "O -1.16 0.97 1.55", "O -2.33 0.51 -0.32", "O -1.97 -1.11 1.24", "O 3.04 0.49 -1.40", "O 0.92 1.38 -1.74", "O 1.31 -0.76 -2.31", "Si 3.28 -0.01 0.27"], "next_state_found": {"method": "HSE06", "higher_by_eV": {"HSE06": 0.04}, "net_spin_μB": 1, "structure": "One O lies between the sites, with 1 C at 1.36 Å, 1 Si at 1.80 Å and 3 O at 2.10 to 2.33 Å. One C lies 0.52 Å from a 4-fold site of Si, with 4 O at 1.36 to 1.42 Å. One C lies 0.39 Å from a 4-fold site of Si, with 3 O at 1.36 Å. A 2-fold site of O is empty, 1.35 Å from the O, 2.05 Å from the C and 1.98 Å from the C. Its largest moments, in μB, are 0.69 on C."}}, {"method": "HSE06", "charge": -2, "stable_for_fermi_levels_eV": [7.01, 7.78], "net_spin_μB": 0, "structure": "One O lies between the sites, with 1 C at 1.35 Å, 1 Si at 1.79 Å and 3 O at 2.09 to 2.33 Å. One C lies 0.52 Å from a 4-fold site of Si, with 4 O at 1.35 to 1.43 Å. One C lies between the sites, with 3 O at 1.42 to 1.48 Å. A 4-fold site of Si is empty, 2.88 Å from the O, 3.55 Å from the C and 1.29 Å from the C. A 2-fold site of O is empty, 1.36 Å from the O, 2.06 Å from the C and 2.89 Å from the C. The two empty sites are 1.61 Å apart.", "energy_eV": {"HSE06": 797.807}, "of_which_Kumagai_Oba_correction_eV": 1.582, "nearest_atoms": ["O 1.58 -0.14 -0.12", "C 1.73 0.23 -1.41", "C -2.30 0.31 1.13", "O 3.08 0.48 -1.44", "O -1.07 0.96 1.43", "O 0.97 1.36 -1.76", "O 1.34 -0.77 -2.35", "O -1.94 -1.12 1.29", "O -2.33 0.43 -0.34", "Si 3.33 -0.03 0.23"], "next_state_found": {"method": "HSE06", "higher_by_eV": {"HSE06": 0.17}, "net_spin_μB": 0, "structure": "One C lies 0.69 Å from a 2-fold site of O, with 2 O at 1.18 to 1.35 Å and 1 C at 1.59 Å. One C lies 0.40 Å from a 4-fold site of Si, with 3 O at 1.37 to 1.39 Å and 1 C at 1.59 Å. A 4-fold site of Si is empty, 1.56 Å from the C and 3.15 Å from the C. Those two atoms are 1.59 Å apart."}}, {"method": "HSE06", "charge": -3, "stable_for_fermi_levels_eV": null, "net_spin_μB": 1, "structure": "One O lies between the sites, with 1 C at 1.35 Å, 1 Si at 1.80 Å and 3 O at 2.10 to 2.33 Å. One C lies 0.47 Å from a 4-fold site of Si, with 4 O at 1.35 to 1.42 Å. One C lies between the sites, with 2 O at 1.38 to 1.39 Å and 1 Si at 1.99 Å. A 4-fold site of Si is empty, 2.86 Å from the O, 3.48 Å from the C and 2.11 Å from the C. A 2-fold site of O is empty, 1.41 Å from the O, 1.98 Å from the C and 2.88 Å from the C. The two empty sites are 1.61 Å apart. Its largest moments, in μB, are 0.70 on C and 0.11 on O.", "energy_eV": {"HSE06": 806.157}, "of_which_Kumagai_Oba_correction_eV": 3.251}], "search": {"charges_tried": [-4, -3, -2, -1, 0, 1, 2, 3, 4], "r2SCAN_relaxations_in_the_small_cell": 497, "r2SCAN_relaxations_in_the_main_cell": 71, "HSE06_relaxations": 34}, "host_crystal": {"lattice": "relaxed in r²SCAN", "primitive_cell_Å": ["4.9208 0.0000 0.0000", "-2.4604 4.2615 0.0000", "0.0000 0.0000 5.4165"], "atoms_Å": ["Si 2.3079 0.0000 3.6110", "Si -1.1539 1.9987 1.8055", "Si 1.3064 2.2628 0.0000", "O -1.0889 3.1153 2.9720", "O 0.3069 1.7608 1.1665", "O 0.7820 3.6469 4.7775", "O 3.2424 0.6146 2.4444", "O 1.3715 1.1462 4.2499", "O 2.7673 2.5007 0.6389"], "static_permittivity_in_r2SCAN_xx_yy_zz": [4.4, 4.4, 4.6], "supercells": {"small": {"atoms": 72, "nearest_image_Å": 10.1}, "main": {"atoms": 144, "nearest_image_Å": 13, "matrix": [[-2, 1, 0], [-2, -3, 0], [2, 1, 2]], "k_point": [0.23, -0.23, -0.25]}, "large": {"atoms": 288, "nearest_image_Å": 16.9}}}, "notes_on_the_results": {"notes_with_values_in_HSE06_unless_they_name_another_method": ["C_Si–C_Si(0) moves, in r²SCAN, by -0.30 eV in the large cell, so its energy isn't converged with the size.", "C_Si–C_Si(-1) has more of the host's atoms off their sites than at 0, so its further carriers may be held by the rearranged host as much as by the defect.", "C_Si–C_Si(-2) has more of the host's atoms off their sites than at 0, so its further carriers may be held by the rearranged host as much as by the defect.", "C_Si–C_Si(-2) has more electrons than such parts usually hold, near the conduction band, so some may be the host's own.", "C_Si–C_Si(+2) has a state in which atoms of the host have joined or left their sites, which isn't counted, whether the host or a guest holds the further holes. It would lie under the less positive charges for a Fermi level below 1.41 eV.", "C_Si(-2) has more electrons than such parts usually hold, near the conduction band, so some may be the host's own.", "C_Si(-2) has a state in which atoms of the host have left their sites, which isn't counted, whether the host or a guest holds the further electrons. It would lie under the more positive charges for a Fermi level above 7.39 eV. The state that is given lies 0.45 eV above it.", "C_Si(+2) has a state in which atoms of the host have joined or left their sites, which isn't counted, whether the host or a guest holds the further holes. It would lie under the less positive charges for a Fermi level below 0.59 eV."]}, "run_times": ["search of many r²SCAN relaxations, four at a time, in the small cell, 10 runs (72 atoms): 633 to 1,463 s each on 16 vCPUs (AMD EPYC).", "r²SCAN relaxation, in the main cell, 72 runs: 29 to 259 s each on 8 vCPUs (AMD EPYC, Intel Xeon).", "HSE06 band edges, in the primitive cell (9 atoms): 14 s on 32 vCPUs (AMD EPYC).", "r²SCAN band edges, in the primitive cell, 2 runs (9 atoms): 5 to 16 s each on 32 vCPUs (AMD EPYC).", "HSE06 relaxation, in the main cell, 35 runs: 5 to 20 s each on one H100.", "r²SCAN relaxation, in the large cell: 27 s on 32 vCPUs (AMD EPYC).", "r²SCAN relaxation, in the large cell, 5 runs: 6 to 15 s each on one H100.", "PBE0 relaxation, in the main cell, 6 runs: 5 to 10 s each on one H100.", "PBE0 band edges, in the primitive cell (9 atoms): 12 s on 32 vCPUs (AMD EPYC)."]}